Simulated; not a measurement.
{"formula": "K2CuIn3Se6", "space_group": "C2/c", "property": "relaxed structure and ground state", "method": {"name": "RPBE", "program": "dft", "in_general": "The crystal is relaxed with density functional theory in a plane-wave PAW code, using RPBE, a GGA functional, with spin. DFT starts from a learned potential's guess (PET-MAD or PET-OMat) where that lies near the starting structure, and from the starting structure too where the guess goes far. A few collinear magnetic orders are tried wherever a moment survives, and the relaxation keeps the starting symmetry unless such an order lowers it. All this is at 0 K, for perfectly ordered crystals, without zero-point energy, spin–orbit coupling, a Hubbard U or long-range dispersion forces."}, "structure": {"cell": {"a": 11.887, "b": 11.925, "c": 22.272, "beta": 97.81}, "sites": [["K", "8f", 0.0551, 0.1632, 0.08], ["K", "8f", 0.1418, 0.4658, 0.4201], ["Cu", "8f", 0.2497, 0.1854, 0.75], ["In", "4e", 0, 0.0605, 0.25], ["In", "4e", 0, 0.568, 0.25], ["In", "8f", 0.0342, 0.1861, 0.882], ["In", "8f", 0.217, 0.435, 0.6185], ["Se", "8f", 0.0634, 0.3203, 0.545], ["Se", "8f", 0.106, 0.4265, 0.1823], ["Se", "8f", 0.1226, 0.0603, 0.6816], ["Se", "8f", 0.1397, 0.2029, 0.3175], ["Se", "8f", 0.1582, 0.3117, 0.8183], ["Se", "8f", 0.1679, 0.051, 0.955]], "relaxed_in": "RPBE", "starting_structure": "a measured one from the Crystallography Open Database", "before_relaxation": {"space_group": "C2/c", "cell": {"a": 11.445, "b": 11.495, "c": 21.263, "beta": 97.68}, "sites": [["K", "8f", 0.0791, 0.1844, 0.0826], ["K", "8f", 0.1632, 0.4406, 0.4174], ["Cu", "8f", 0.2488, 0.1874, 0.75], ["In", "4e", 0, 0.061, 0.25], ["In", "4e", 0, 0.5635, 0.25], ["In", "8f", 0.0342, 0.1876, 0.8851], ["In", "8f", 0.2164, 0.4371, 0.6147], ["Se", "8f", 0.0756, 0.309, 0.5404], ["Se", "8f", 0.1019, 0.4243, 0.1793], ["Se", "8f", 0.1211, 0.058, 0.6795], ["Se", "8f", 0.137, 0.2011, 0.3208], ["Se", "8f", 0.1568, 0.3178, 0.8204], ["Se", "8f", 0.1812, 0.0665, 0.9599]]}}, "values": {"volume_Å3_per_atom": 32.58, "density_g_per_cm3": 4.08, "formation_energy_eV_per_atom": -0.736, "band_gap_eV": 0.68, "least_direct_gap_eV": 0.68, "magnetic_order": "none"}, "measured": ["Measured at an unlisted temperature: a = 11.445 Å, b = 11.495 Å, c = 21.263 Å and β = 97.68° (Ma et al., Inorganic Chemistry, 2003; COD 4313155). The relaxed volume is 12.8% larger. In the measured cell, the relaxed fractional coordinates put the farthest atom 0.39 Å from its measured place. One K atom's nearest neighbours in the measured crystal include Se at 3.42 Å, and in the relaxed one those two lie 3.85 Å apart."], "notes_on_the_results": {"notes": ["Relaxed K₂CuIn₃Se₆: space group C2/c, 48 atoms in the primitive cell, 32.58 Å³ per atom, 4.08 g/cm³", "Neighbours: K1 and K2 have 7 Se at 3.49 to 3.88 Å. Cu has 4 Se (2 at 2.49 and 2 at 2.51 Å) [CuSe₄ tetrahedron, angles 106 to 117°]. In1 and In2 have 4 Se at 2.67 to 2.69 Å [InSe₄ tetrahedron, angles 102 to 115°]. In3 and In4 have 4 Se at 2.64 to 2.66 Å [InSe₄ tetrahedron, angles 105 to 116°]. Se1 and Se6 have 2 In at 2.66 Å (105° apart) and 3 K at 3.49 to 3.69 Å. Se2, Se3, Se4 and Se5 have 1 Cu at 2.49 to 2.51 Å, 2 In at 2.64 to 2.69 Å and 2 K at 3.50 to 3.88 Å.", "DFT ends in this structure from a learned potential's guess, which lay near the starting structure.", "Formation energy: −0.736 eV per atom, from bcc K (space group Im-3m), fcc Cu (space group Fm-3m), tetragonal In (space group I4/mmm) and trigonal Se (space group P3_121).", "Magnetism: no moments survive from a start with parallel spins.", "Band gap (RPBE): 0.68 eV, direct, at Γ."]}, "run_times": {"this_calculation": ["The learned potential PET-MAD, first guess at the structure, which DFT may not use (48 atoms): 8 s on 4 vCPUs (AMD EPYC).", "RPBE single point, 3 runs (48 atoms): from 20 s (9 k-points, spin-polarised) to 42 s (64 k-points) on 16 vCPUs (AMD EPYC), summing to 87 s.", "RPBE relaxation (48 atoms, 16 k-points, 8 steps): 98 s on 16 vCPUs (Intel Xeon).", "RPBE single point with band energies, 2 runs (48 atoms, 16 k-points): 22 s (bands at 5 k-points) and 98 s (bands at 51 k-points) on 16 vCPUs (AMD EPYC).", "Together these used 82 vCPU-minutes."]}}